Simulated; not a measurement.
{"material": "Ir(111) on LiF(110) (rock salt structure)", "family": "metal films on oxides and halides", "design": {"metal": "Ir(111)", "substrate": "LiF(110)"}, "interface": "Ir(111) on LiF(110) (rock salt structure)", "metal_structure": "fcc", "model": "A clean film on a clean face, at 0 K. It is strained to a common cell with at least six of its atoms to a layer, and never to a smaller one or a multiple of that, even where the two lattices match, so it usually meets the face at many different sites. The work of adhesion is the work to part them, or twice the metal's surface energy if that is less. The contact angle follows from it by the Young–Dupré equation.", "method": "r²SCAN+rVV10 with PAW at 450 eV, in the DFT code. The learned potential PET-MAD searched for the face's reconstruction and the film's placing, and DFT relaxed the lowest that it found, with the ceramic's lower half held and the film's outer layers rigid. There is no dipole correction. Each material's crystal and surface energy, and an insulator's band edges, were calculated once beforehand, and aren't among this design's timed runs.", "check_against_measurements": {"summary": "The work of adhesion was compared with published wetting, mostly read at second hand (Harding 1970, Ogino 1973, Li 1992, Gladkikh 2015, and others). Nearly all is of liquid drops, whose works were divided by 0.78, the median ratio of the liquids' measured tensions to the calculated surface energies. On 46 pairs, changes were 0.73 J/m² off, against 0.84 for predicting none, but changes of substrate alone were no better than predicting none, and Fe, Co and Ni on silica came out about 1 J/m² too low. So the least change is supported only for a change of metal. A single contact angle, fitted to all pairs, does better, at 0.60. Pairs that reacted in the laboratory were left out, though some are allowed here, such as Ti on MgO. The angle was not scored, and the height and the barrier are unchecked. Three pairs that were found later, on Y₂O₃ and BaTiO₃, were missed by 0.4 to 0.6 J/m², and leave those figures nearly as they are. Only 16 of the listed crystals were compared, so the rest are unchecked, as are films of Sb, Bi and compounds.", "properties": {"work of adhesion": {"bar": "missed, with an error in a change of 0.73 J/m² where at most 0.45 was allowed, and 73% of signs right where 80% were needed", "least_change_taken_as_resolved": "0.8 J/m²"}}, "failed": {"a work of adhesion's change between two substrates": "an error in a change of 0.68 J/m², against a bar of 0.45 and 0.60 for predicting no change"}}, "known_limit": "The work to part is the strained film's, while the metal's surface energy is the unstrained one. The contact angle, the cap on the work of adhesion and any interface energy therefore mix the two, and may be biased where the strain changes the film's area by over 5%, as it does in this cell. The size of that bias wasn't calculated.", "work_of_adhesion_J_per_m2": 0.6, "work_to_part_J_per_m2": 0.6, "work_to_part_before_sides_relax_J_per_m2": 0.66, "work_to_part_by_PET_MAD_J_per_m2": 0.39, "given_back_as_sides_relax_J_per_m2": {"film": 0.02, "ceramic": 0.03}, "contact_angle_degrees": 142, "metal_surface_energy_J_per_m2": 2.91, "ceramic_surface_energy_mean_of_both_faces_J_per_m2": 1.05, "first_layer_above_highest_ceramic_atom_angstrom": 2.51, "first_layer_to_nearest_ceramic_atom": {"Ir–F": {"least_angstrom": 2.49, "mean_angstrom": 2.96, "film_atoms": 10, "film_atoms_near_the_least": 4, "near_means_within_angstrom": 0.35}, "Ir–Li": {"least_angstrom": 2.75, "mean_angstrom": 3.02, "film_atoms": 10, "film_atoms_near_the_least": 8, "near_means_within_angstrom": 0.35}}, "in_the_top_angstrom_of_a_cell_of_the_bare_face": "1 F and 1 Li", "area_angstrom2": 67.0, "film_principal_strains": [0.0362, 0.0153], "angle_as_laid_between_film_shortest_in_plane_bond_and_face_shortest_repeat_degrees": 25.2, "k_mesh": [5, 2, 1], "electron_barrier_with_HSE06_edges_eV": 6.91, "ceramic_HSE06_gap_on_its_mesh_eV": 11.8, "barrier_range_over_the_middle_atoms_eV": 0.33, "barrier_definition": "The bulk's HSE06 conduction edge, lined up on the electrostatic potential at the slab's middle atoms, less the slab's r²SCAN+rVV10 Fermi level. The range is the span of those atoms' line-ups. That span is between single sites of a thin, relaxed slab, and isn't the mean's error. In 173 test designs the innermost atoms alone moved the mean by at most about 0.25 eV.", "bulk_HSE06_and_r2SCAN_edges_seconds_on_16_CPUs": 9, "structure_relaxed_by_PET_MAD": {"cell_angstrom": [[2.81, 3.973, 0.0], [-11.238, 7.946, 0.0], [0.0, 0.0, 27.119]], "elements": ["F", "F", "F", "F", "F", "F", "Li", "Li", "Li", "Li", "Li", "Li", "F", "F", "F", "F", "F", "F", "Li", "Li", "Li", "Li", "Li", "Li", "F", "F", "F", "F", "F", "F", "Li", "Li", "Li", "Li", "Li", "Li", "F", "F", "F", "F", "F", "F", "Li", "Li", "Li", "Li", "Li", "Li", "F", "F", "F", "F", "F", "F", "Li", "Li", "Li", "Li", "Li", "Li", "F", "F", "F", "F", "F", "F", "Li", "Li", "Li", "Li", "Li", "Li", "Ir", "Ir", "Ir", "Ir", "Ir", "Ir", "Ir", "Ir", "Ir", "Ir", "Ir", "Ir", "Ir", "Ir", "Ir", "Ir", "Ir", "Ir", "Ir", "Ir", "Ir", "Ir", "Ir", "Ir", "Ir", "Ir", "Ir", "Ir", "Ir", "Ir", "Ir", "Ir", "Ir", "Ir", "Ir", "Ir", "Ir", "Ir", "Ir", "Ir"], "positions_angstrom": [[-8.432, 9.934, 5.5], [-5.622, 5.961, 5.5], [-5.622, 9.934, 5.5], [-2.813, 5.961, 5.5], [-0.003, 1.988, 5.5], [-0.003, 5.961, 5.5], [-8.429, 7.94, 5.62], [-2.81, 7.94, 5.62], [-5.62, 7.94, 5.62], [-2.81, 3.967, 5.62], [-8.429, 11.913, 5.62], [-0.001, 3.967, 5.62], [-7.026, 7.948, 6.854], [-4.217, 3.974, 6.854], [-4.217, 7.948, 6.854], [-1.407, 3.974, 6.854], [-9.836, 7.948, 6.854], [1.402, 3.974, 6.854], [-7.028, 9.931, 6.802], [-4.218, 5.958, 6.802], [-7.028, 5.958, 6.802], [-1.409, 5.958, 6.802], [1.401, 1.984, 6.802], [-1.409, 1.984, 6.802], [-8.428, 9.933, 8.314], [-5.619, 5.96, 8.314], [-8.428, 5.96, 8.314], [-2.81, 5.96, 8.314], [-0.0, 1.987, 8.314], [-2.81, 1.987, 8.314], [-8.428, 7.946, 8.314], [-5.619, 3.973, 8.314], [-5.619, 7.946, 8.314], [-2.81, 3.973, 8.314], [0.0, 0.0, 8.314], [-0.0, 3.973, 8.314], [-7.037, 7.945, 9.706], [-4.207, 3.976, 9.702], [-4.21, 7.948, 9.702], [-1.398, 3.97, 9.734], [-9.845, 7.945, 9.697], [1.401, 3.98, 9.766], [-7.02, 9.921, 9.664], [-4.216, 5.968, 9.666], [-7.023, 5.954, 9.669], [-1.408, 5.964, 9.664], [1.405, 1.981, 9.673], [-1.41, 1.994, 9.678], [-8.469, 9.935, 11.169], [-5.618, 5.976, 11.156], [-5.626, 9.906, 11.153], [-2.792, 5.965, 11.15], [0.005, 2.003, 11.2], [0.001, 5.957, 11.173], [-8.438, 7.909, 11.162], [-2.798, 7.967, 11.166], [-5.619, 7.938, 11.2], [-2.804, 3.992, 11.182], [2.801, 3.957, 11.176], [-0.008, 3.986, 11.237], [-7.07, 7.939, 12.479], [-4.184, 4.01, 12.46], [-4.176, 7.942, 12.471], [-1.4, 3.94, 12.566], [-9.876, 7.886, 12.426], [1.36, 4.104, 12.708], [-7.031, 9.9, 12.417], [-4.212, 5.982, 12.418], [-7.027, 5.946, 12.424], [-1.418, 6.037, 12.398], [-9.828, 9.781, 12.42], [-1.411, 2.038, 12.446], [1.252, 4.45, 15.016], [0.992, 1.704, 15.137], [-0.979, 6.093, 15.14], [-1.295, 3.308, 15.061], [-3.28, 7.659, 15.093], [-3.531, 4.894, 15.106], [-5.485, 9.272, 15.13], [-5.771, 6.464, 15.132], [-7.732, 10.838, 15.118], [-8.028, 8.053, 15.096], [-0.661, 1.833, 17.212], [1.906, 3.037, 17.264], [-2.86, 3.432, 17.274], [-0.32, 4.612, 17.245], [-5.129, 4.998, 17.262], [-2.614, 6.194, 17.243], [-7.372, 6.6, 17.274], [-4.837, 7.798, 17.28], [-9.593, 8.194, 17.263], [-7.096, 9.381, 17.262], [0.303, 3.149, 19.405], [0.022, 0.368, 19.405], [-1.944, 4.738, 19.405], [-2.225, 1.957, 19.405], [-4.192, 6.328, 19.405], [-4.473, 3.546, 19.405], [-6.44, 7.917, 19.405], [-6.721, 5.136, 19.405], [-8.687, 9.506, 19.405], [-8.968, 6.725, 19.405], [1.24, 4.474, 21.619], [0.959, 1.692, 21.619], [-1.008, 6.063, 21.619], [-1.289, 3.282, 21.619], [-3.256, 7.652, 21.619], [-3.536, 4.871, 21.619], [-5.503, 9.241, 21.619], [-5.784, 6.46, 21.619], [-7.751, 10.831, 21.619], [-8.032, 8.049, 21.619]]}, "structure_relaxed_by_DFT": {"cell_angstrom": [[2.81, 3.973, 0.0], [-11.238, 7.946, 0.0], [0.0, 0.0, 27.119]], "elements": ["F", "F", "F", "F", "F", "F", "Li", "Li", "Li", "Li", "Li", "Li", "F", "F", "F", "F", "F", "F", "Li", "Li", "Li", "Li", "Li", "Li", "F", "F", "F", "F", "F", "F", "Li", "Li", "Li", "Li", "Li", "Li", "F", "F", "F", "F", "F", "F", "Li", "Li", "Li", "Li", "Li", "Li", "F", "F", "F", "F", "F", "F", "Li", "Li", "Li", "Li", "Li", "Li", "F", "F", "F", "F", "F", "F", "Li", "Li", "Li", "Li", "Li", "Li", "Ir", "Ir", "Ir", "Ir", "Ir", "Ir", "Ir", "Ir", "Ir", "Ir", "Ir", "Ir", "Ir", "Ir", "Ir", "Ir", "Ir", "Ir", "Ir", "Ir", "Ir", "Ir", "Ir", "Ir", "Ir", "Ir", "Ir", "Ir", "Ir", "Ir", "Ir", "Ir", "Ir", "Ir", "Ir", "Ir", "Ir", "Ir", "Ir", "Ir"], "positions_angstrom": [[-8.432, 9.934, 5.5], [-5.622, 5.961, 5.5], [-5.622, 9.934, 5.5], [-2.813, 5.961, 5.5], [-0.003, 1.988, 5.5], [-0.003, 5.961, 5.5], [-8.429, 7.94, 5.62], [-2.81, 7.94, 5.62], [-5.62, 7.94, 5.62], [-2.81, 3.967, 5.62], [-8.429, 11.913, 5.62], [-0.001, 3.967, 5.62], [-7.026, 7.948, 6.854], [-4.217, 3.974, 6.854], [-4.217, 7.948, 6.854], [-1.407, 3.974, 6.854], [-9.836, 7.948, 6.854], [1.402, 3.974, 6.854], [-7.028, 9.931, 6.802], [-4.218, 5.958, 6.802], [-7.028, 5.958, 6.802], [-1.409, 5.958, 6.802], [1.401, 1.984, 6.802], [-1.409, 1.984, 6.802], [-8.428, 9.933, 8.314], [-5.619, 5.96, 8.314], [-8.428, 5.96, 8.314], [-2.81, 5.96, 8.314], [0.0, 1.987, 8.314], [-2.81, 1.987, 8.314], [-8.428, 7.946, 8.314], [-5.619, 3.973, 8.314], [-5.619, 7.946, 8.314], [-2.81, 3.973, 8.314], [0.0, 0.0, 8.314], [0.0, 3.973, 8.314], [-7.031, 7.946, 9.684], [-4.206, 3.975, 9.683], [-4.208, 7.945, 9.684], [-1.403, 3.967, 9.719], [-9.842, 7.943, 9.68], [1.398, 3.975, 9.729], [-7.029, 9.929, 9.673], [-4.213, 5.965, 9.672], [-7.025, 5.958, 9.674], [-1.403, 5.962, 9.678], [1.401, 1.977, 9.677], [-1.404, 1.985, 9.687], [-8.456, 9.932, 11.132], [-5.62, 5.976, 11.122], [-5.619, 9.91, 11.123], [-2.782, 5.962, 11.132], [0.001, 1.988, 11.152], [-0.009, 5.945, 11.153], [-8.448, 7.921, 11.145], [-2.792, 7.969, 11.148], [-5.62, 7.943, 11.171], [-2.792, 3.979, 11.177], [2.781, 3.962, 11.195], [-0.003, 3.966, 11.221], [-7.069, 7.945, 12.436], [-4.183, 4.03, 12.422], [-4.171, 7.937, 12.44], [-1.392, 3.884, 12.556], [-9.861, 7.896, 12.413], [1.383, 4.031, 12.579], [-7.023, 9.898, 12.393], [-4.217, 5.988, 12.393], [-7.024, 5.958, 12.412], [-1.418, 6.036, 12.404], [-9.823, 9.855, 12.403], [-1.41, 1.975, 12.427], [1.259, 4.455, 15.034], [0.986, 1.708, 15.119], [-0.994, 6.091, 15.122], [-1.292, 3.334, 15.042], [-3.263, 7.674, 15.076], [-3.532, 4.89, 15.085], [-5.483, 9.271, 15.109], [-5.773, 6.47, 15.114], [-7.729, 10.854, 15.095], [-8.006, 8.06, 15.08], [-0.652, 1.838, 17.191], [1.907, 3.03, 17.233], [-2.859, 3.429, 17.24], [-0.331, 4.611, 17.222], [-5.125, 5.005, 17.233], [-2.609, 6.204, 17.217], [-7.374, 6.603, 17.24], [-4.838, 7.796, 17.25], [-9.604, 8.192, 17.241], [-7.098, 9.388, 17.228], [0.304, 3.151, 19.369], [0.023, 0.37, 19.369], [-1.943, 4.741, 19.369], [-2.224, 1.959, 19.369], [-4.191, 6.33, 19.369], [-4.472, 3.549, 19.369], [-6.439, 7.919, 19.369], [-6.72, 5.138, 19.369], [-8.686, 9.509, 19.369], [-8.967, 6.727, 19.369], [1.241, 4.476, 21.583], [0.96, 1.694, 21.583], [-1.007, 6.065, 21.583], [-1.288, 3.284, 21.583], [-3.254, 7.654, 21.583], [-3.535, 4.873, 21.583], [-5.502, 9.244, 21.583], [-5.783, 6.462, 21.583], [-7.75, 10.833, 21.583], [-8.031, 8.052, 21.583]]}, "run_times": ["search of a film's placings with PET-MAD (112 atoms): 83 s on 16 vCPUs (AMD EPYC).", "r²SCAN+rVV10 relaxation of a slab, 5 runs (40 to 112 atoms): 27 to 118 s each on 16 vCPUs (AMD EPYC).", "r²SCAN+rVV10 levels of a slab (112 atoms): 58 s on 16 vCPUs (AMD EPYC)."]}